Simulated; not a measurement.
{"formula": "HoSI", "space_group": "Pmmn", "property": "shifts of the vibrations at Γ with pressure", "method": {"name": "harmonic modes at Γ, from force constants by displacements in r²SCAN+rVV10, in cells with 2% less and more volume, with the shape and atoms relaxed", "program": "Our DFT code, with our own scripts for the modes and their slopes", "known_error": "In our tests on 14 insulators without moments, half of 62 measured slopes, all under 10 cm⁻¹ per GPa, were met within 0.4, and nine in ten within 1.1."}, "notes": ["A Grüneisen parameter is −d ln ν/d ln V, and a slope is that times the frequency over the bulk modulus, both at zero pressure and 0 K.", "Under 50 cm⁻¹ neither a Grüneisen parameter nor a slope counts as a value, since a small error in the forces can change them much.", "In our tests, two codes' Grüneisen parameters differed by up to 0.15 for lines above 170 cm⁻¹, and mostly by up to 0.4 for those from 90 to 150, and none under 90 was compared. For a line near 90 cm⁻¹ that pressure softens fast, they were −5.9 and −4.4.", "Polar modes are taken at their transverse frequencies.", "Our tests of these vibrations against measurement had no crystal with a partly filled 4f shell in the core.", "The values leave out spin–orbit coupling.", "The remaining notes are on the crystal's structure and ground state.", "Ho is calculated as trivalent, with its 4f electrons held in the core, so their moment and levels are left out. Its PAW file is pslibrary's, regenerated with an added f projector that was set by agreement with VASP.", "The gap in r²SCAN+rVV10 is usually too narrow, but the 4f levels that are left out, above all Pr's and Tb's, can really lie inside a wide gap, and make the real one narrower still.", "With spin–orbit coupling a gap in r²SCAN+rVV10 is usually too narrow, so it needn't be nearer the real one than the gap without.", "The ground state's values with spin–orbit coupling are our DFT code's without it, plus the changes that VASP finds in r²SCAN, since our DFT code can't add it with our PAW files that hold 4f electrons in the core."], "caution": "The crystal's structure or ground state is in some doubt; see the notes after the results.", "values": {"highest_mode_slope_cm-1_per_GPa": 5.2, "highest_mode_gruneisen_parameter": 0.25, "least_gruneisen_parameter_of_modes_from_50_cm-1": -0.07, "modes": [{"frequency_cm-1": 39, "symmetry": "B2u", "allowed_in": "infrared", "gruneisen_parameter": null, "slope_cm-1_per_GPa": null, "kinetic_energy_and_motion": "I 61%, Ho 34%"}, {"frequency_cm-1": 46, "symmetry": "B3g", "allowed_in": "Raman", "gruneisen_parameter": null, "slope_cm-1_per_GPa": null, "kinetic_energy_and_motion": "I 100%"}, {"frequency_cm-1": 58, "symmetry": "B2g", "allowed_in": "Raman", "gruneisen_parameter": 1.4, "slope_cm-1_per_GPa": 5.3, "kinetic_energy_and_motion": "I 54%, Ho 44%"}, {"frequency_cm-1": 69, "symmetry": "Ag", "allowed_in": "Raman", "gruneisen_parameter": 0.9, "slope_cm-1_per_GPa": 4.1, "kinetic_energy_and_motion": "I 54%, Ho 41%"}, {"frequency_cm-1": 87, "symmetry": "B3g", "allowed_in": "Raman", "gruneisen_parameter": 0.4, "slope_cm-1_per_GPa": 2.3, "kinetic_energy_and_motion": "Ho 96%"}, {"frequency_cm-1": 96, "symmetry": "B3u", "allowed_in": "infrared", "gruneisen_parameter": 0.8, "slope_cm-1_per_GPa": 4.9, "kinetic_energy_and_motion": "I 60%, Ho 37%"}, {"frequency_cm-1": 104, "symmetry": "B2g", "allowed_in": "Raman", "gruneisen_parameter": 1.0, "slope_cm-1_per_GPa": 6.9, "kinetic_energy_and_motion": "Ho 52%, I 46%"}, {"frequency_cm-1": 139, "symmetry": "B1u", "allowed_in": "infrared", "gruneisen_parameter": 0.3, "slope_cm-1_per_GPa": 3.0, "kinetic_energy_and_motion": "I 61%, Ho 35%"}, {"frequency_cm-1": 160, "symmetry": "Ag", "allowed_in": "Raman", "gruneisen_parameter": 0.4, "slope_cm-1_per_GPa": 3.9, "kinetic_energy_and_motion": "Ho 49%, I 46%"}, {"frequency_cm-1": 199, "symmetry": "B3u", "allowed_in": "infrared", "gruneisen_parameter": 0.21, "slope_cm-1_per_GPa": 2.7, "kinetic_energy_and_motion": "S 87%; stretches Ho–S"}, {"frequency_cm-1": 217, "symmetry": "Ag", "allowed_in": "Raman", "gruneisen_parameter": 0.24, "slope_cm-1_per_GPa": 3.4, "kinetic_energy_and_motion": "S 90%; stretches Ho–S"}, {"frequency_cm-1": 235, "symmetry": "B2g", "allowed_in": "Raman", "gruneisen_parameter": 0.08, "slope_cm-1_per_GPa": 1.2, "kinetic_energy_and_motion": "S 96%; stretches Ho–S"}, {"frequency_cm-1": 247, "symmetry": "B1u", "allowed_in": "infrared", "gruneisen_parameter": -0.07, "slope_cm-1_per_GPa": -1.1, "kinetic_energy_and_motion": "S 86%; stretches Ho–S"}, {"frequency_cm-1": 249, "symmetry": "B2u", "allowed_in": "infrared", "gruneisen_parameter": 0.54, "slope_cm-1_per_GPa": 8.7, "kinetic_energy_and_motion": "S 85%; stretches Ho–S"}, {"frequency_cm-1": 317, "symmetry": "B3g", "allowed_in": "Raman", "gruneisen_parameter": 0.25, "slope_cm-1_per_GPa": 5.2, "kinetic_energy_and_motion": "S 97%; stretches Ho–S"}], "bulk_modulus_GPa": 16, "percent_change_of_axes_for_1_percent_of_volume": {"a": 0.1, "b": 0.02, "c": 0.88}}, "structure": {"origin_choice": 2, "cell": {"a": 4.133, "b": 5.307, "c": 9.135}, "sites": [["Ho", "2a", 0.25, 0.25, 0.1209], ["S", "2b", 0.25, 0.75, 0.0724], ["I", "2b", 0.25, 0.75, 0.6393]], "relaxed_in": "r²SCAN+rVV10", "starting_structure": "a calculated one from the Materials Project"}, "ground_state": {"method": "r²SCAN+rVV10", "program": "our DFT code", "energy_above_hull_meV_per_atom": 0, "magnetic_order_without_4f_moments": "none"}, "notes_on_the_results": {"notes": ["A separate calculation of its harmonic spectrum, by frozen waves, found no imaginary mode at its own wavevectors.", "The remaining notes are on the crystal's structure and ground state.", "The ground state's band edges weren't searched for again with spin–orbit coupling, so its gap with that may be too wide."]}, "run_times": {"this_property": ["Our DFT code, r²SCAN+rVV10 relaxation in a fixed cell, 6 runs (6 atoms, 180 k-points): from 5 s (1 step) to 19 s (4 steps) on 16 vCPUs (AMD EPYC), summing to 70 s.", "Our DFT code, r²SCAN+rVV10 finite-difference Γ-point phonons with their ground state, 3 runs (6 atoms, 105 k-points): 55 s to 1.8 min each on 16 vCPUs (AMD EPYC), summing to 3.8 min.", "Together these used 79 vCPU-minutes."]}}